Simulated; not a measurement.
{"step": "ZnCl2* → ZnCl* + Cl*", "covered_by": "Zn*, 16 in the cell, or 15.7 a nm²", "face": "Ru(0001)", "about": "Part of a network of reactions for the thermal atomic layer deposition of Ru on itself. The slab was cut from the crystal at rev-vdW-DF2's lattice (a = 2.711, c = 4.276 Å), and is 6.4 Å thick, with its lowest 50% of atoms held. In rev-vdW-DF2's tests of this slab with Cl, CO and an adatom, a finer k-mesh than the energies' moved an energy of adsorption by up to 0.01 eV (0.5%), a wider cell (where the site was the same) by 0.01 eV (0.6%), and more held layers by 0.07 eV (3.3%), where the percentages are of those energies' mean size.", "method": "Plane-wave PAW DFT in our DFT code. rev-vdW-DF2 made the structures and vibrations, from starts that learned potentials proposed, and r²SCAN+rVV10, optB88-vdW and RPBE are single points on those structures. optB88-vdW is close kin to rev-vdW-DF2, so their agreement shows little. RPBE has no dispersion, so it binds large fragments too weakly, to the slab and to each other. A star marks what is adsorbed. Energies are electronic, with no zero-point energy unless they say so. PET-MAD ran with D3 dispersion. The slab is Ru64, with its lowest 32 atoms held, in a cell of 1.02 nm² by 25 Å, with a dipole correction. Its k-mesh is 2×2 shifted for structures and 3×3 shifted for energies, which are extrapolated from a Gaussian smearing of 0.2 eV. Each energy had a search for lower electronic states. rev-vdW-DF2's also tested for a magnet, and the other methods have spin only where it found one. In a bond or a structure the slab's atoms are marked (s) and the layer's (l), and z is from the slab's highest atom under the layer alone. Atoms count as bonded within 1.22 times the sum of their covalent radii plus 0.1 Å, and hollows of different stacking aren't told apart. Wavenumbers are with the slab held still, so by the reduced mass the stretch of a bond to one of its atoms is too low, by up to about half where that atom is much the lighter. The layer is held still too, so the stretch of a heavy atom's bond to one of its light atoms can be several times too low. The layer serves as the surface. Its atoms stay near their places in the lowest arrangement found in which all touch the slab, and none of the slab's moves by over about 1.8 Å. Each energy is taken against that layer alone. Whatever the equation names is added to the whole layer. Whether such a layer would form, or last at a process's temperature, isn't tested here. Each reactant and product is at its lowest found, in a cell of its own with the whole layer.", "the_layer_alone_in_rev-vdW-DF2": {"copies_by_their_bonds": {"Zn to 3 Ru": 16}, "contacts_of_bonding_length_between_copies": {"Zn–Zn": 48}}, "search": "The learned potential PET-MAD began 18 scans and 40 guesses with the bonds half made, and refined the lowest. DFT tried 3 of its lowest paths, and a lower one may exist. Moves between sites are taken to be faster than the step.", "known_errors": ["Against 15 barriers of small molecules on Ru, Rh, Ir and NiAl, derived from measurements (three are those of functionals that match molecular beams, one of them RPBE), the mean absolute error was 0.41 eV (46% of the mean size) in rev-vdW-DF2, 0.50 (55%) in r²SCAN+rVV10, 0.35 (39%) in optB88-vdW and 0.16 (18%) in RPBE. On average rev-vdW-DF2 put the 7 from the gas 0.56 eV (77%) too low, the 5 splittings on the surface 0.29 eV (31%) too low and the 3 recombinations 0.28 eV (22%) too high. In rev-vdW-DF2, 29 differences between them of over 0.2 eV (0.87 on average) were 58% off, and 86% had the right sign. So rev-vdW-DF2 missed our pass mark (0.2 eV and 25%, with differences under 50% off and 85% right in sign). RPBE met it. Trends between faces are barely tested. No measured case had a halogen, a precursor or a large ligand, or was on Mo or a silicide.", "In all 26 whole reactions that were checked against tabulated enthalpies (of metal halides, carbonyls and RuO₄), all four methods put the way from the gaseous precursor to the film too far uphill, by a mean 1.6 to 1.9 eV a molecule (47% to 57% of the mean size). Their spread doesn't show this error, and how it's shared among the steps is unknown.", "That check is of clean faces. Among spectators only two values were checked, water's binding among O on Ru and CO's barrier to burning among O on Rh (with 0.44 of a layer, against the measured 0.5), and the mean absolute error was 0.18 eV (20% of the mean size) in rev-vdW-DF2, 0.33 (37%) in r²SCAN+rVV10, 0.18 (21%) in optB88-vdW and 0.27 (30%) in RPBE. These are too few for a pass.", "A lower arrangement may exist. A fragment that is no step's reactant has seldom had such a start.", "Of 161 random states and tops on covered faces, a search twice as long from another seed found one lower by over 0.1 eV for 29 (18%), by 1.12 eV at most, and only a higher one for 25. It found one for 1 of the 2 that had none.", "In 14 random cases with no spin in the narrower cells, VASP's r²SCAN+rVV10 gave the saddles' heights over their two ends within 0.008 eV of this program's on average (1.0% of their mean size), and 0.04 eV at worst."], "outcome": "The top is a saddle that was converged on DFT's forces, with a negative curvature along its mode. DFT relaxations from its two sides gave the structures before and after it. Those could stop at 0.05 eV/Å, so either may be a shelf and no true minimum.", "top_above_the_reactants_eV": {"covered": {"rev-vdW-DF2": 0.03, "r²SCAN+rVV10": 0.03, "optB88-vdW": 0.04, "RPBE": 0.05, "range": "0.02 eV, of values near zero (0.01 eV without RPBE)"}}, "top_above_the_free_molecule_eV": {"covered": {"rev-vdW-DF2": -0.89, "r²SCAN+rVV10": -1.21, "optB88-vdW": -0.95, "RPBE": -0.08, "range": "1.13 eV, 144% of their mean size (0.32 eV without RPBE)", "signs": "agree"}}, "top_above_the_products_eV": {"covered": {"rev-vdW-DF2": 0.17, "r²SCAN+rVV10": 0.24, "optB88-vdW": 0.14, "RPBE": 0.13, "range": "0.11 eV, 65% of their mean size (0.10 eV without RPBE)"}}, "reaction_energy_eV": {"covered": {"rev-vdW-DF2": -0.14, "r²SCAN+rVV10": -0.21, "optB88-vdW": -0.1, "RPBE": -0.07, "range": "0.14 eV, 108% of their mean size (0.11 eV without RPBE)", "signs": "agree"}, "clean": {"rev-vdW-DF2": -0.67, "r²SCAN+rVV10": -0.66, "optB88-vdW": -0.61, "RPBE": -0.86}}, "rates": {"about": "By transition-state theory, at kT/h over the highest in free energy of the top and the two sides, with no tunnelling, diffusion or count of equivalent paths. Where two fragments meet, a constant is per site, and is to be multiplied by both coverages. The adsorbate's atoms vibrate harmonically on a rigid slab, with imaginary modes and those under 50 cm⁻¹ raised to that, which understates the entropy of what is loosely bound. They leave out the layer's own vibrations and the entropy of its arrangements.", "°C": [200, 300, 400], "forward": {"rev-vdW-DF2_zero_point_change_to_the_top_eV": -0.01, "rev-vdW-DF2_prefactor_over_the_top_at_300_°C_per_s": "1.9e+12", "log10_rate_constant_per_s": {"rev-vdW-DF2": [12.0, 12.1, 12.1], "r²SCAN+rVV10": [12.0, 12.1, 12.1], "optB88-vdW": [11.9, 12.0, 12.0], "RPBE": [11.8, 11.9, 11.9], "range": [0.2, 0.2, 0.2], "range_without_RPBE": [0.1, 0.1, 0.1]}}, "backward": {"rev-vdW-DF2_zero_point_change_to_the_top_eV": 0.0, "rev-vdW-DF2_prefactor_over_the_top_at_300_°C_per_s": "1.9e+12", "log10_rate_constant_per_s": {"rev-vdW-DF2": [10.5, 10.8, 11.0], "r²SCAN+rVV10": [9.7, 10.2, 10.5], "optB88-vdW": [10.9, 11.1, 11.3], "RPBE": [11.0, 11.2, 11.4], "range": [1.3, 1.0, 0.9], "range_without_RPBE": [1.2, 0.9, 0.8]}}, "from_the_gas": {"about": "Of an ideal gas that is trapped at every collision, and then either leaves or takes this step, on 15 sites a nm².", "collisions_per_site_and_s_at_10_Pa": [6900.0, 6300.0, 5800.0], "log10_chance_per_collision": {"rev-vdW-DF2": [0.0, 0.0, 0.0], "r²SCAN+rVV10": [0.0, 0.0, 0.0], "optB88-vdW": [0.0, 0.0, 0.0], "RPBE": [-2.2, -2.2, -2.1], "range": [2.2, 2.2, 2.1], "range_without_RPBE": [0.0, 0.0, 0.0]}}}, "in_rev-vdW-DF2": {"apart": {"ZnCl2*": "Zn to 3 Zn; Cl to 1 Zn", "ZnCl*": "Zn to 3 Zn", "Cl*": "Cl to 3 Zn"}, "along_the_path": {"before": {"eV_against_the_top_on_the_structures_mesh": -0.03, "parting_Zn1–Cl2_Å": 2.4, "bonded": "Zn to 3 Zn; Cl to 1 Zn"}, "top": {"eV_against_the_top_on_the_structures_mesh": 0.0, "parting_Zn1–Cl2_Å": 2.56, "bonded": "Zn to 3 Zn; Cl to 1 Zn"}, "after": {"eV_against_the_top_on_the_structures_mesh": -0.17, "parting_Zn1–Cl2_Å": 4.11, "bonded": "Zn to 3 Zn; Cl to 3 Zn"}}, "at_the_top": {"bonds_to_the_slab_Å": {"Zn1–Zn(l)": [2.62, 2.63, 2.67], "Cl2–Zn(l)": [2.42]}, "own_bonds_Å": {"Zn1–Cl2": 2.56, "Zn1–Cl3": 2.13}, "bader_charge_e": -0.56, "bader_charges_e": {"Zn1": 0.57, "Cl2": -0.57, "Cl3": -0.55}, "work_function_eV": {"the_layer_alone": 4.74, "with_it": 5.78}, "wavenumbers_cm-1": "30i 27 32 49 54 104 117 195 388", "structure_Å": "Zn1 0.00 0.00 4.27; Cl2 -2.51 -0.51 4.40; Cl3 0.82 0.25 6.23; Zn(l) 0.16 -1.54 2.16; Zn(l) 1.47 0.86 2.21; Zn(l) -1.21 0.93 2.13; Zn(l) -2.63 -1.55 2.21"}}, "notes": ["On the clean face's lowest proposed path DFT found no saddle, as it only falls towards the products, so there is no top to compare."], "doubts": ["Some of these results are doubtful; see the notes after them."], "notes_on_the_results": {"doubts": ["In rev-vdW-DF2 4 of 5 starts of ZnCl2* on the clean face didn't stay as they were. The lowest of those became Zn* + 2 Cl*, 1.21 eV below the given state, which may be short-lived.", "In rev-vdW-DF2 2 of 5 starts of ZnCl* on the clean face didn't stay as they were. The lowest of those became Zn* + Cl*, 0.57 eV below the given state, which may be short-lived."]}, "run_times": ["a search for a fragment's layers with the learned potential PET-MAD (82 atoms): 614 s on 16 vCPUs (AMD EPYC).", "anneals by molecular dynamics, and relaxations with a learned potential, and not DFT (80 atoms): 106 s on one shared H100.", "relaxations with a learned potential, and not DFT (80 atoms): 1 s on one shared H100.", "rev-vdW-DF2 relaxation of a slab in our DFT code, 2 runs (80 atoms): 33 to 37 s each on 16 vCPUs (AMD EPYC).", "rev-vdW-DF2 single point on a slab in our DFT code, with a search for lower electronic states, 4 runs (80 to 83 atoms): 26 to 942 s each on 16 vCPUs (AMD EPYC, Intel Xeon).", "a search for a fragment's poses with the learned potential PET-MAD (83 atoms): 397 s on 16 vCPUs (Intel Xeon).", "a search for a step's saddles with the learned potential PET-MAD (83 atoms): 510 s on 16 vCPUs (AMD EPYC).", "rev-vdW-DF2 search for a saddle and its ends in our DFT code, with the learned potential PET-MAD choosing the steps (83 atoms): 927 s on 16 vCPUs (AMD EPYC).", "r²SCAN+rVV10 single point on a slab in our DFT code, with a search for lower electronic states, 2 runs (80 to 83 atoms): 198 to 247 s each on 16 vCPUs (AMD EPYC, Intel Xeon).", "optB88-vdW single point on a slab in our DFT code, with a search for lower electronic states, 2 runs (80 to 83 atoms): 58 to 61 s each on 16 vCPUs (AMD EPYC).", "RPBE single point on a slab in our DFT code, with a search for lower electronic states, 2 runs (80 to 83 atoms): 70 to 85 s each on 16 vCPUs (Intel Xeon).", "rev-vdW-DF2 force constants of an adsorbate by finite differences in our DFT code (83 atoms): 239 s on 16 vCPUs (AMD EPYC)."]}